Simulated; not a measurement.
{"formula": "Mg6HfO8", "space_group": "Fm-3m", "property": "electronic permittivity and Born charges", "method": {"name": "HSE06 perturbation theory, with the ions held, on the structure from r²SCAN", "program": "dft", "known_error": "In our tests of HSE06 on 19 crystals without moments, the electronic permittivity was typically 2% from the measured one, and at worst 35% too low."}, "notes": ["The indices and the reflectance, at normal incidence, hold well below the gap and above the vibrations, and the polarisability is by Clausius and Mossotti's relation.", "Tensors have x along a and y in the plane of a and b, and a Born tensor is that of the atom at its site's listed position, with a row for each direction of the field. An element's sites are numbered in the structure's order.", "The structure's stability wasn't tested in HSE06.", "The values leave out spin–orbit coupling.", "The remaining notes are on the crystal's structure and ground state.", "The gap in r²SCAN is typically 20 to 30% too narrow, by our tests."], "structure": {"cell": {"a": 8.563}, "sites": [["Mg", "24d", 0, 0.25, 0.25], ["Hf", "4a", 0, 0, 0], ["O", "8c", 0.25, 0.25, 0.25], ["O", "24e", 0.2393, 0, 0]], "relaxed_in": "r²SCAN", "starting_structure": "a guess, made by putting other elements into a structure that a learned potential had relaxed, and scaling its cell"}, "values": {"electronic_permittivity": 3.09, "refractive_index": 1.76, "principal_refractive_indices": [1.758, 1.758, 1.758], "birefringence": 0.0, "reflectance_below_the_gap": 0.076, "electronic_polarisability_Å3_per_formula_unit": 15.4, "electronic_permittivity_tensor": [[3.09, 0, 0], [0, 3.09, 0], [0, 0, 3.09]], "born_charges_e": [{"site": "Mg", "mean": 2.03, "tensor": [[2.02, 0, 0], [0, 2.03, 0.52], [0, 0.52, 2.03]]}, {"site": "Hf", "mean": 4.21}, {"site": "O1", "mean": -1.99}, {"site": "O2", "mean": -2.07, "tensor": [[-2.38, 0, 0], [0, -1.91, 0], [0, 0, -1.91]]}]}, "ground_state": {"method": "r²SCAN", "program": "dft", "energy_above_hull_meV_per_atom": 120, "magnetic_order": "none"}, "run_times": {"this_property": ["HSE06 single point (15 atoms, 16 k-points): 6 s on 16 vCPUs (Intel Xeon).", "HSE06 DFPT permittivity and Born charges with their ground state (15 atoms, 16 k-points, further k-points of its own for the field's response): 32 s on 16 vCPUs (Intel Xeon).", "Together these used 10 vCPU-minutes."]}}